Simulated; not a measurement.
{"formula": "ScVCu4Zn2", "space_group": "P4/mmm", "property": "Bader charges", "method": {"name": "r²SCAN, with Bader's analysis of the density", "program": "our DFT code", "known_error": "In our tests on over 100 crystals, our DFT code's and VASP's mean charges of an element differed by 0.01 e in the median, and by about 0.3 e at most, in perchlorates, where our DFT code's match a calculation with all the electrons."}, "notes": ["Sites are numbered by element in the order of the structure's list, and are given only where an element's atoms differ by 0.05 e or more.", "A Bader charge is not an oxidation state: in a salt it's usually smaller, and in an alloy it also counts how the atoms share the space.", "Our own script averages the atoms' charges, and gives any maximum of the density on a bond between two like atoms of a non-metal or metalloid to those atoms.", "Electrons between the atoms, as in an electride, count as an atom's unless the density has a maximum there."], "caution": "The crystal's structure or ground state is in some doubt; see the notes after the results.", "values": {"mean_charges_e": {"Sc": 1.54, "V": 1.03, "Cu": -0.59, "Zn": -0.1}, "charges_of_unlike_sites_e": {"Zn1": -0.04, "Zn2": -0.15}, "mean_basin_volumes_Å3": {"Sc": 10.3, "V": 10.8, "Cu": 14.8, "Zn": 13.8}}, "structure": {"cell": {"a": 4.253, "c": 5.958}, "sites": [["Sc", "1a", 0, 0, 0], ["V", "1d", 0.5, 0.5, 0.5], ["Cu", "4i", 0, 0.5, 0.2689], ["Zn", "1b", 0, 0, 0.5], ["Zn", "1c", 0.5, 0.5, 0]], "relaxed_in": "r²SCAN", "starting_structure": "a calculated one from the Open Quantum Materials Database"}, "ground_state": {"method": "r²SCAN", "program": "our DFT code", "energy_above_hull_meV_per_atom": 71, "magnetic_order": "antiferromagnetic"}, "notes_on_the_results": {"notes": ["The remaining notes are on the crystal's structure and ground state.", "Only some starts reach its moments, and DFT often gives such a metal moments that the real one lacks, so this one's may not be real."]}, "run_times": {"this_property": ["Our DFT code, r²SCAN single point with Bader charges (16 atoms, 432 k-points, spin-polarised): 76 s on 16 vCPUs (Intel Xeon)."]}}